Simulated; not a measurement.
{"formula": "Hf2NiPt5", "space_group": "Pbam", "property": "plasma frequency and Fermi velocity", "method": {"name": "r²SCAN", "program": "The DFT code and BoltzTraP2 26.3.1", "known_error": "In our tests on 28 metals, its plasma frequencies missed the measured ones by 13% in the median and were mostly too high, most of all in the magnets Fe and FeSn, at 1.7 and 2.6 times the measured."}, "notes": ["BoltzTraP2 interpolated the bands from 378 irreducible k-points. The sums over the Fermi surface are at 300 K, without spin–orbit coupling. The plasma frequency is Drude's, unscreened. All electrons are taken to have one mean free path λ, which isn't calculated. Correlations that make electrons heavier are left out."], "values": {"plasma_frequency_eV": 2.31, "rms_fermi_velocity_1e5_m_per_s": 7.15, "resistivity_times_mean_free_path_1e-16_ohm_m2": 72.7, "lowest_plasma_frequency_eV": 2.27, "highest_plasma_frequency_eV": 2.35, "resistivity_times_mean_free_path_along_best_axis_1e-16_ohm_m2": 70.9, "resistivity_times_mean_free_path_along_worst_axis_1e-16_ohm_m2": 74.8}, "structure": {"cell": {"a": 5.606, "b": 11.207, "c": 3.965}, "sites": [["Hf", "4g", 0.2478, 0.1227, 0], ["Ni", "2b", 0, 0, 0.5], ["Pt", "2d", 0, 0.5, 0.5], ["Pt", "4g", 0.2415, 0.8793, 0], ["Pt", "4h", 0.0048, 0.2473, 0.5]], "relaxed_in": "r²SCAN", "starting_structure": "a calculated one from the Alexandria database"}, "ground_state": {"method": "r²SCAN", "program": "dft", "energy_above_hull_meV_per_atom": 3, "magnetic_order": "none"}, "notes_on_the_results": {"notes": ["The plasma frequency is 2.35 eV along a, 2.31 along c and 2.27 along b, with a root mean square of 2.31. On their own k-mesh, these sums have 0.062 states per eV and atom at the Fermi level.", "The resistivity times λ is 70.9 × 10⁻¹⁶ Ω m² along a, 72.4 along c and 74.8 along b, with a harmonic mean of 72.7."]}, "run_times": {"this_property": ["r²SCAN single point with band energies, 5 runs (16 atoms, 180 k-points): from 16 s (bands at 159 k-points) to 73 s (bands at 378 k-points) on 16 vCPUs, summing to 3.3 min.", "BoltzTraP2, band interpolation and Boltzmann transport, 3 runs (16 atoms, 7 bands): from 4 s (64 irreducible k-points) to 9 s (378 irreducible k-points) on 4 vCPUs (AMD EPYC), summing to 19 s.", "Together these used 54 vCPU-minutes."]}}